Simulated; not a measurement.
{"formula": "C3H5N2O4PZn", "space_group": "P2_1/c", "property": "orbital make-up of the electronic states", "method": {"name": "r²SCAN+rVV10, with Löwdin's projections of the states", "program": "our DFT code", "known_error": "In our tests on 61 crystals, our DFT code and VASP agreed within 0.05 eV on a centre and 1 point on a share nine times in ten, but another choice of orbitals often changes a share by 10 to 60% of itself, and typically moves a centre by 0.1 eV, or by 0.3 for an early metal's d and 0.7 for a metal's p."}, "notes": ["Our DFT code projects the states on free atoms' orbitals, made orthogonal by Löwdin's method, and our own script averages over energy, so counts and shares are approximate.", "A shell's centre is the mean energy of the middle 80% of its filled states, over all its element's atoms, and its marks are the means around their 10% and 90% points. Its count includes its share of the bonds, so a formally empty shell has one too.", "In our tests against measurement (in arXiv:1505.05245 and arXiv:2007.11150), r²SCAN put the d states of Zn and Cd 1.6 to 3.2 eV too high.", "Energies are from the valence-band top, and states are counted down to −12 eV, or −17 for Zn 3d. A shell may have gaps between its marks, so its centre is a mean and needn't be a level. Weight in a distant band can pull a mark far out, and the centre too.", "The shares of the highest filled and the lowest empty state are means over any states that are degenerate with them. Those within 0.3 eV can differ, since a flatter band nearby can outweigh that state.", "The rest of the states lies in shells that aren't named, such as most elements' outer s, or in no orbital, as between the atoms. At the lowest empty state it is so large that the named shells are a poor description. Most metals' empty p shells aren't projected on, so their neighbours' counts and shares take in part of that weight.", "The remaining notes are on the crystal's structure and ground state.", "The gap in r²SCAN+rVV10 is typically 20 to 30% too narrow, by our tests."], "caution": "Some of these results are doubtful; see the notes after them.", "values": {"filled_shells": {"Zn 3d": {"electrons_per_atom": 9.9, "centre_eV": -4.31, "lower_mark_eV": -5.9, "upper_mark_eV": -2.1}, "C 2p": {"electrons_per_atom": 2.7, "centre_eV": -4.74, "lower_mark_eV": -9.5, "upper_mark_eV": -0.3}, "P 3p": {"electrons_per_atom": 1.1, "centre_eV": -5.59, "lower_mark_eV": -8.0, "upper_mark_eV": -2.9}, "O 2p": {"electrons_per_atom": 5.1, "centre_eV": -3.39, "lower_mark_eV": -7.4, "upper_mark_eV": -1.0}, "N 2p": {"electrons_per_atom": 3.7, "centre_eV": -5.17, "lower_mark_eV": -10.1, "upper_mark_eV": -1.7}, "H 1s": {"electrons_per_atom": 0.6, "centre_eV": -6.94, "lower_mark_eV": -10.1, "upper_mark_eV": -4.7}}, "shares_within_0.3_eV_of_the_valence_band_top_percent": {"C 2p": 92, "N 2p": 5, "O 2p": 2, "the rest": 1}, "shares_within_0.3_eV_of_the_conduction_band_bottom_percent": {"C 2p": 51, "N 2p": 36, "H 1s": 1, "the rest": 11}, "shares_of_the_highest_filled_state_percent": {"C 2p": 94, "N 2p": 5, "O 2p": 1, "the rest": 1}, "shares_of_the_lowest_empty_state_percent": {"H 1s": 17, "O 2p": 4, "C 2p": 2, "N 2p": 1, "the rest": 75}}, "structure": {"cell": {"a": 5.069, "b": 7.56, "c": 17.258, "beta": 90.96}, "sites": [["Zn", "4e", 0.1742, 0.1424, 0.42], ["C", "4e", 0.0876, 0.1482, 0.2489], ["C", "4e", 0.2013, 0.2033, 0.182], ["C", "4e", 0.444, 0.2086, 0.7818], ["P", "4e", 0.3259, 0.7394, 0.9868], ["O", "4e", 0.1926, 0.6893, 0.0621], ["O", "4e", 0.2086, 0.5849, 0.4509], ["O", "4e", 0.2804, 0.6035, 0.9226], ["O", "4e", 0.3782, 0.2264, 0.9975], ["N", "4e", 0.241, 0.2043, 0.311], ["N", "4e", 0.4248, 0.2065, 0.7041], ["H", "4e", 0.0903, 0.5727, 0.243], ["H", "4e", 0.1449, 0.1865, 0.122], ["H", "4e", 0.2684, 0.4734, 0.4761], ["H", "4e", 0.3967, 0.6502, 0.6848], ["H", "4e", 0.4441, 0.6544, 0.8347]], "relaxed_in": "r²SCAN+rVV10", "starting_structure": "a measured one from the Crystallography Open Database"}, "ground_state": {"method": "r²SCAN+rVV10", "program": "our DFT code", "energy_above_hull_meV_per_atom": 124, "magnetic_order": "none"}, "notes_on_the_results": {"notes": ["What a shell has below the lowest energy that is counted, as in the 2s bands of N, O and F, is left out, so its count can be short. That limit may run through a band here, so the marks and centres of N 2p and H 1s may depend on it."]}, "run_times": {"this_property": ["Our DFT code, r²SCAN+rVV10 single point with density of states (64 atoms, 60 k-points, 352-point k-mesh for the density of states): 2.8 min on 16 vCPUs (AMD EPYC)."]}}